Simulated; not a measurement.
{"formula": "Sr3Cu2Fe2O5Se2", "space_group": "I4/mmm", "property": "band gap and magnetic moments under pressure", "method": {"name": "r²SCAN, from cells of slightly less and more volume with the shape and atoms relaxed, at 0 K", "program": "dft", "known_error": "In our tests of r²SCAN on nine mostly stiff crystals without moments, the gap's dE/d ln V was on average 1.0 eV from the measured one and its dE/dP 7 meV per GPa, though a soft crystal's error per GPa can be many times that, and those tests say nothing of a magnet's slopes."}, "notes": ["The remaining notes are on the crystal's structure and ground state.", "r²SCAN can choose the wrong magnetic order, or give one to a crystal that really has none."], "caution": "The crystal's structure or ground state is in some doubt; see the notes after the results.", "values": {"gap_slope_with_pressure_meV_per_GPa": 52.5, "gap_slope_with_log_volume_eV": -4.99, "least_direct_gap_slope_with_log_volume_eV": -5.1, "log_moment_slope_with_log_volume": 0.1, "hydrostatic_bulk_modulus_GPa": 95.0}, "structure": {"cell": {"a": 3.943, "c": 27.14}, "sites": [["Sr", "2a", 0, 0, 0], ["Sr", "4e", 0, 0, 0.1367], ["Cu", "4d", 0, 0.5, 0.25], ["Fe", "4e", 0, 0, 0.4311], ["O", "2b", 0, 0, 0.5], ["O", "8g", 0, 0.5, 0.0783], ["Se", "4e", 0, 0, 0.3064]], "relaxed_in": "r²SCAN", "starting_structure": "a calculated one from the Materials Project"}, "ground_state": {"method": "r²SCAN", "program": "dft", "energy_above_hull_meV_per_atom": 0, "band_gap_eV": 0.6, "magnetic_order": "antiferromagnetic"}, "notes_on_the_results": {"notes": ["With 2% less and more volume (steps of 0.02 in ln V), and the shape and atoms relaxed, in the same magnetic order, the pressure changes by +1.98 and −1.81 GPa, which is a bulk modulus of 95.0 GPa. Each 1% of volume changes a by 0.22% and c by 0.57%.", "The r²SCAN gap changes by +98 meV when squeezed and by −102 meV when stretched, so dE/d ln V is −4.99 eV and dE/dP is 52.5 meV per GPa.", "The least direct gap changes by +100 meV when squeezed and by −104 meV when stretched, so its dE/d ln V is −5.10 eV and its dE/dP is 53.7 meV per GPa.", "The integral of the spin density's size, which is 0.60 μB per atom, changes by −0.21% when squeezed and by +0.20% when stretched, so d ln m/d ln V is 0.10.", "The remaining notes are on the crystal's structure and ground state.", "Without a U, the gap in r²SCAN of a compound with moments on an open d shell can be several times too narrow."]}, "run_times": {"this_property": ["r²SCAN relaxation in a fixed cell, 6 runs (28 atoms, 100 k-points, spin-polarised): from 38 s (1 step) to 74 s (4 steps) on 16 vCPUs, summing to 5.4 min.", "r²SCAN single point with band energies, 3 runs (28 atoms, 100 k-points, spin-polarised): from 36 s (bands at 25 k-points) to 45 s (bands at 29 k-points) on 16 vCPUs (AMD EPYC), summing to 2.0 min.", "Together these used 2.0 vCPU-hours."]}}